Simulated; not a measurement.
{"formula": "Mg2Pd5As2", "space_group": "P4/mmm", "property": "optical response and colour of a metal", "method": {"name": "r²SCAN", "program": "dft", "known_error": "In our tests on 21 metals, its reflectance near 633 nm missed the measured one by 4 percentage points in the median, but by 19 to 28 in copper, TiN and AuAl₂, and in an earlier test by 38 in VN."}, "notes": ["The spectrum is that of independent particles, without local fields or spin–orbit coupling. The free electrons' damping isn't calculated, but taken as 0.1 eV. The transitions between bands are smeared by 0.1 eV, and their lifetimes, which would smooth peaks and dips, are left out.", "A reflectance is a flat surface's at normal incidence, and the colour is that of its mirror reflection in daylight. They and ε are means over polarisations. The film is free-standing and has that mean ε, and the sunlight is AM1.5G. The sphere is far smaller than the wavelength, and a value for a range is a mean over photon energy.", "The lowest plasmon is taken as the first energy at which ε₁ rises through zero with an ε₂ under 2, or under 5 if that zero is sharp. The strongest peak of energy loss can lie far higher. Over 8 eV ε₁ often grazes zero, so the plasmon can be many eV wide, and another zero could have counted. Its energy hasn't been tested against measurement."], "structure": {"cell": {"a": 4.214, "c": 8.427}, "sites": [["Mg", "1a", 0, 0, 0], ["Mg", "1b", 0, 0, 0.5], ["Pd", "1c", 0.5, 0.5, 0], ["Pd", "4i", 0, 0.5, 0.2211], ["As", "2h", 0.5, 0.5, 0.3596]], "relaxed_in": "r²SCAN", "starting_structure": "a guess, made by putting other elements into a known structure and scaling its cell"}, "values": {"unscreened_plasma_energy_of_free_electrons_eV": 3.98, "least_unscreened_plasma_energy_over_polarisations_eV": 3.75, "polarisation_of_plasmon_and_onset": "none, as they are those of the mean ε", "lowest_plasmon_eV": 12.78, "interband_onset_eV": null, "reflectance_percent": {"450 nm": 55, "550 nm": 60, "633 nm": 67, "650 nm": 67}, "permittivity_at_633_nm": {"ε1": -11, "ε2": 18}, "interband_ε2": {"0.5 eV": 48, "0.75 eV": 40, "1 eV": 40, "1.25 eV": 37, "1.5 eV": 37, "2 eV": 17, "3 eV": 8.9, "5 eV": 6.1}, "plasmonic_quality_−ε1/ε2_at_633_nm": 0.62, "colour_CIELAB": {"L*": 82, "a*": 2, "b*": 6, "C*": 6}, "sunlight_absorbed_by_an_opaque_piece_percent": 37, "daylight_through_a_10_nm_film_percent": 27, "width_of_hyperbolic_range_eV": 0.0, "absorption_of_a_small_sphere_in_water_um2_per_um3": {"400 to 700 nm": 21, "700 to 1350 nm": 4.0}, "mean_interband_ε2_from_800_to_2500_nm": 39}, "ground_state": {"method": "r²SCAN", "program": "dft", "energy_above_hull_meV_per_atom": 76, "magnetic_order": "none"}, "notes_on_the_results": {"notes": ["The free electrons' plasma energy is 3.98 eV (4.1 across c and 3.8 along c). The mean ε₁ first rises through zero at 0.79 eV, but with an ε₂ of 44 that is too damped to count as a plasmon. The lowest zero that is sharp, or has little loss, is the plasmon at 12.78 eV.", "The mean ε₂ of the transitions between bands is already over 1 at 0.3 eV, the lowest energy that is looked at, so no onset is given. A clear window, in which it stays under 1 just above the plasmon, is looked for only where the plasmon lies under 5 eV.", "At 633 nm, depending on the polarisation, it reflects 64% across c and 73% along c, a contrast of 9 points.", "The absorption of a small sphere of it in water has no strong, clear peak between 0.5 and 5 eV, but rises to 65 μm² per μm³ by 5 eV. The sphere's plasmon needs ε₁ near −3.5 and a small ε₂.", "From 6.56 eV to 8 eV, the highest that is looked at, ε₁ is negative for one polarisation and positive for another, and that is the widest of several such stretches. But to count as hyperbolic it has to be larger in size than ε₂ in both, and no such range is 0.05 eV wide. Within that stretch it comes nearest at 6.72 eV, where ε is 0.62 + 4.2i across c and −0.70 + 5.3i along c."]}, "run_times": {"this_property": ["r²SCAN single point with independent-particle optics (9 atoms, 384 k-points, 192-point k-mesh for the optics, 142 bands, k·p interpolation between the k-points): 66 s on 4 vCPUs (AMD EPYC)."]}}